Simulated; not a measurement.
{"formula": "BaRh2AsP", "space_group": "Cmcm", "property": "band gap", "method": {"name": "HSE06, without phonons or spin–orbit coupling", "program": "dft", "known_error": "In our tests HSE06 closed several narrow gaps, of up to 0.3 eV, and an optical one of 0.75 eV. A zero can also be false where the real crystal has a lower symmetry."}, "structure": {"cell": {"a": 5.658, "b": 12.959, "c": 5.641}, "sites": [["Ba", "4c", 0, 0.2454, 0.25], ["Rh", "8e", 0.2498, 0, 0], ["As", "4c", 0, 0.6132, 0.25], ["P", "4c", 0, 0.9096, 0.25]], "relaxed_in": "r²SCAN", "starting_structure": "a calculated one from the Alexandria database"}, "values": {"band_gap_eV": 0.0}, "ground_state": {"method": "r²SCAN", "program": "dft", "energy_above_hull_meV_per_atom": 1, "band_gap_eV": 0.0, "magnetic_order": "none"}, "run_times": {"this_property": ["HSE06 single point with band energies (10 atoms, 90 k-points, bands at 11 k-points): 26 s on 16 vCPUs (AMD EPYC)."]}}